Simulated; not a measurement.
{"formula": "BiMn6O8(PO4)", "space_group": "F-43m", "property": "relaxed structure and formation energy", "method": {"name": "r²SCAN+U (U = 1.7 eV on Mn)", "program": "dft", "known_error": "On oxides and halides with a U in our tests, it missed measured formation enthalpies by 0.03 eV per atom and volumes by 1% on average. Its competing phases and elements may have used any of our builds. Put on one zero, their energies agreed within 0.13 meV per atom in nine of ten, but about one magnetic run in fifty ended in another state."}, "notes": ["A learned potential took the relaxation's first steps, and DFT finished it. No distortion of lower symmetry was looked for, except any that an order of spins or orbitals brings, so the crystal may be unstable against one.", "The values with spin–orbit coupling rest on a further run, with no atom moved and the spins started along c. All the others leave it out. In our tests on four compounds of Pb, formation energies lay 0.12 eV per atom below measured enthalpies on average without the coupling, and 0.03 below with it.", "The hull is built from a list of measured and predicted phases of these elements, in the same method. Most of those were relaxed by a learned potential and then loosely by DFT, which in a few left the potential's cell as it was.", "The energies of the metals with a U, and of O₂, F₂ and Cl₂, each have a shift that is fitted to measured formation enthalpies.", "The states at the Fermi level are averaged over about 0.1 eV.", "A label such as O1 counts that element's sites, in the structure's order.", "Our list of phases has no other structure of this formula, so none was compared.", "The relaxed crystal is itself among the listed phases, one from the Materials Project.", "r²SCAN+U can choose the wrong magnetic order, or give one to a crystal that really has none."], "caution": "Some of these results are doubtful; see the notes after them.", "values": {"formation_energy_eV_per_atom": -2.072, "energy_above_hull_meV_per_atom": 27, "band_gap_eV": 0.0, "states_at_fermi_level_per_eV_per_atom": 0.24, "unenhanced_sommerfeld_coefficient_mJ_per_K2_per_mol_of_atoms": 0.57, "density_g_per_cm3": 5.53, "volume_Å3_per_atom": 11.43, "magnetic_order": "ferromagnetic", "kind_of_order_is_decided_in_this_method": false, "net_moment_μB_per_formula_unit": 26.0, "formation_energy_with_spin_orbit_eV_per_atom": -2.046, "band_gap_with_spin_orbit_eV": 0.0, "states_at_fermi_level_with_spin_orbit_per_eV_per_atom": 0.24, "dimensions_of_bonding": 3, "is_polar": false, "nearest_neighbours_Å": {"P–O": 1.53, "Mn–O": 2.0, "Bi–O": 2.41}, "neighbours": {"Bi": "8 O (4 at 2.41 and 4 at 2.46 Å) [BiO₈ cube]", "Mn": "6 O (2 at 2.00, 2 at 2.03 and 2 at 2.34 Å)", "P": "4 O at 1.53 Å", "O1": "3 Mn at 2.00 Å and 1 Bi at 2.41 Å", "O2": "1 P at 1.53 Å and 3 Mn at 2.34 Å", "O3": "3 Mn at 2.03 Å and 1 Bi at 2.46 Å"}, "shortest_distances_of_other_pairs_Å": {"Mn–Mn": 3.38, "Bi–Mn": 3.43}, "lowest_mixture_of_other_formulas": [{"formula": "Mn3O4", "space_group": "I4_1/amd", "share_of_atoms": 0.35, "formation_energy_eV_per_atom": -2.061}, {"formula": "BiMnO(PO4)", "space_group": "P2_1/c", "share_of_atoms": 0.3, "formation_energy_eV_per_atom": -2.178, "structure_is_from": "the Materials Project"}, {"formula": "Mn7O8(PO4)", "space_group": "I4_1/acd", "share_of_atoms": 0.25, "formation_energy_eV_per_atom": -2.173, "structure_is_by_analogy": true}, {"formula": "BiMn2O5", "space_group": "Pbam", "share_of_atoms": 0.1, "formation_energy_eV_per_atom": -1.814, "structure_is_from": "the Materials Project"}], "energy_above_that_mixture_meV_per_atom": 27}, "structure": {"cell": {"a": 9.706}, "sites": [["Bi", "4a", 0, 0, 0], ["Mn", "24g", 0.0034, 0.25, 0.25], ["P", "4b", 0.5, 0.5, 0.5], ["O", "16e", 0.1432, 0.1432, 0.1432], ["O", "16e", 0.4088, 0.4088, 0.4088], ["O", "16e", 0.8536, 0.8536, 0.8536]], "relaxed_in": "r²SCAN+U (U = 1.7 eV on Mn)", "before_relaxation": {"source": "a calculated one from the Materials Project", "space_group": "F-43m", "cell": {"a": 9.841}, "sites": [["Bi", "4a", 0, 0, 0], ["Mn", "24g", 0.004, 0.25, 0.25], ["P", "4b", 0.5, 0.5, 0.5], ["O", "16e", 0.1424, 0.1424, 0.1424], ["O", "16e", 0.4092, 0.4092, 0.4092], ["O", "16e", 0.8544, 0.8544, 0.8544]]}}, "notes_on_the_results": {"notes": ["Through its 8 O, Bi shares edges with 12 Mn. Through its 6 O, Mn shares edges with 2 Bi and 4 Mn, and corners with 4 Mn (Mn–O–Mn 118°) and 2 P. Through its 4 O, P shares corners with 12 Mn.", "The formation energy is relative to rhombohedral Bi, Mn's fitted energy, black P (measured enthalpies usually start from red P or else from white P, which lies higher) and O₂'s fitted energy.", "The gap depends on the magnetic order: on the k-points of the final runs in r²SCAN+U, an order with opposed spins at +10.3 meV per Mn has a gap of about 0.4 eV, where the given order has none.", "Occupations of the d shells' natural orbitals, out of 1 for each spin, with U = 1.7 eV on Mn: Mn, majority 1.00, 0.99 × 2, 0.98, 0.69 and minority 0.18, 0.09, 0.07, 0.04 × 2.", "The electrons with a U may settle in several states, and this is the lowest that a search found in this cell.", "The crystal comes out as a metal with its U, which suits insulators: a U favours moments, and an order of charges or orbitals that would open a gap can be missed."]}, "run_times": {"relaxation_and_ground_state": ["r²SCAN+U single point, 9 runs (20 atoms, spin-polarised): from 9 s (3×3×3 k-mesh, light settings) to 28 s (5×5×5 k-mesh, light settings) on 4 vCPUs (AMD EPYC), summing to 2.7 min.", "r²SCAN+U single point, 12 runs (spin-polarised): from 13 s (40 atoms, 64 k-points, light settings) to 84 s (40 atoms, 192 k-points) on 16 vCPUs (AMD EPYC), summing to 6.2 min.", "r²SCAN+U search for the lowest filling of the orbitals, 3 runs (spin-polarised, light settings): from 11 s (20 atoms, 16 k-points) to 1.8 min (40 atoms, 8 k-points) on 4 vCPUs (AMD EPYC), summing to 2.1 min.", "r²SCAN+U relaxation, 5 runs (spin-polarised): from 21 s (20 atoms, 6×6×6 k-mesh, 5 steps) to 5.0 min (40 atoms, 96 k-points, 27 steps) on 16 vCPUs (AMD EPYC), summing to 8.8 min.", "r²SCAN+U single point with band energies, 2 runs (20 atoms, 7×7×7 k-mesh, spin-polarised): 15 s (bands at 10 k-points) and 24 s (bands at 45 k-points) on 16 vCPUs (AMD EPYC).", "r²SCAN+U single point with density of states (20 atoms, 5×5×5 k-mesh, 10×10×10 k-mesh for the density of states, spin-polarised): 17 s on 16 vCPUs (AMD EPYC).", "r²SCAN+U+SOC single point with density of states (20 atoms, 5×5×5 k-mesh, 10×10×10 k-mesh for the density of states): 87 s on 16 vCPUs (AMD EPYC).", "Together these used 4.9 vCPU-hours."]}}